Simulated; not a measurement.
{"formula": "CH3Cl3Te", "space_group": "P2_1/c", "property": "dielectric response", "method": {"name": "r²SCAN perturbation theory for the field, and r²SCAN+rVV10 finite displacements for the vibrations, at 0 K", "program": "dft", "known_error": "In our tests against measurements, in r²SCAN, electronic permittivities of main-group and closed-shell compounds were typically 4% too high (65 crystals), and static ones under 20 were 4% off (85, mostly measured at room temperature)."}, "notes": ["Harmonic stretches of bonds to H lie several per cent above the real ones.", "The indices and the reflectance, at normal incidence, hold well below the gap and above the vibrations, and the polarisability is by Clausius and Mossotti's relation. A single permittivity is a mean over directions, and the single index and the reflectance follow from the mean electronic permittivity. The principal indices are listed lowest first, and the birefringence is their spread.", "Tensors have x along a and y in the plane of a and b, and a Born tensor is that of the atom at its site's listed position, with a row for each direction of the field. An element's sites are numbered in the structure's order.", "The listed frequencies are harmonic, at Γ and transverse, with each degenerate set given once. Stability away from Γ wasn't calculated.", "The values leave out spin–orbit coupling.", "The remaining notes are on the crystal's structure and ground state.", "The gap in r²SCAN+rVV10 is typically 20 to 30% too narrow, by our tests."], "values": {"static_permittivity": 7.4, "electronic_permittivity": 3.51, "ionic_permittivity": 3.89, "refractive_index": 1.87, "principal_refractive_indices": [1.732, 1.922, 1.957], "birefringence": 0.225, "reflectance_below_the_gap": 0.092, "electronic_polarisability_Å3_per_formula_unit": 16.0, "static_permittivity_tensor": [[7.56, 0, -0.16], [0, 10.7, 0], [-0.16, 0, 3.97]], "electronic_permittivity_tensor": [[3.81, 0, -0.12], [0, 3.7, 0], [-0.12, 0, 3.02]], "born_charges_e": [{"site": "C", "mean": -0.28, "tensor": [[-0.36, 0.03, 0.01], [0.14, -0.34, -0.14], [-0.06, -0.1, -0.16]]}, {"site": "H1", "mean": 0.09, "tensor": [[0.19, 0.06, 0.03], [0.05, 0.03, 0.04], [0, -0.09, 0.05]]}, {"site": "H2", "mean": 0.09, "tensor": [[0.09, 0.08, 0.05], [0.06, 0.13, 0.12], [0.07, 0.02, 0.04]]}, {"site": "H3", "mean": 0.09, "tensor": [[0.02, -0.06, 0.01], [-0.03, 0.15, 0.04], [-0.06, -0.02, 0.08]]}, {"site": "Te", "mean": 3.58, "tensor": [[4.51, -0.57, -0.22], [0.3, 4.23, -1.76], [-0.32, -1.28, 1.99]]}, {"site": "Cl1", "mean": -0.97, "tensor": [[-1.68, 0.59, 0.23], [0.72, -0.78, -0.17], [0.55, -0.26, -0.46]]}, {"site": "Cl2", "mean": -1.01, "tensor": [[-0.9, -0.71, -0.42], [-0.84, -1.55, -0.72], [-0.3, -0.46, -0.58]]}, {"site": "Cl3", "mean": -1.58, "tensor": [[-1.89, -1.2, 0.32], [-1.31, -1.88, -0.09], [0.11, -0.33, -0.96]]}], "infrared_active_frequencies_cm-1": [40, 41, 61, 69, 71, 76, 81, 90, 96, 105, 118, 132, 136, 139, 153, 154, 169, 176, 186, 210, 212, 233, 233, 306, 309, 327, 340, 540, 540, 855, 856, 863, 865, 1241, 1242, 1415, 1417, 1419, 1422, 3052, 3053, 3175, 3175, 3181, 3182], "permittivity_that_each_adds": [0.0, 0.06, 0.02, 0.02, 0.06, 0.01, 0.02, 0.97, 0.01, 0.09, 0.01, 0.21, 0.03, 0.12, 0.21, 0.61, 0.22, 0.01, 0.69, 0.0, 0.01, 0.04, 0.05, 0.19, 0.06, 0.14, 0.0, 0.0, 0.0, 0.0, 0.0, 0.0, 0.0, 0.0, 0.0, 0.0, 0.0, 0.0, 0.0, 0.0, 0.0, 0.0, 0.0, 0.0, 0.0], "other_optical_frequencies_cm-1": [28, 36, 39, 42, 61, 61, 68, 76, 79, 91, 94, 96, 100, 114, 124, 136, 141, 156, 160, 170, 170, 188, 210, 214, 235, 238, 306, 324, 329, 346, 540, 540, 856, 859, 864, 864, 1241, 1244, 1413, 1417, 1426, 1427, 3052, 3052, 3176, 3176, 3182, 3182], "highest_polar_longitudinal_frequency_cm-1": 3182}, "structure": {"cell": {"a": 10.332, "b": 6.287, "c": 10.613, "beta": 121.32}, "sites": [["C", "4e", 0.2196, 0.0409, 0.0411], ["H", "4e", 0.1731, 0.582, 0.4567], ["H", "4e", 0.132, 0.1426, 0.0363], ["H", "4e", 0.3061, 0.1335, 0.037], ["Te", "4e", 0.3254, 0.6186, 0.7473], ["Cl", "4e", 0.1569, 0.0359, 0.3119], ["Cl", "4e", 0.1596, 0.5835, 0.1445], ["Cl", "4e", 0.4964, 0.2467, 0.3648]], "relaxed_in": "r²SCAN+rVV10", "starting_structure": "a measured one from the Crystallography Open Database"}, "ground_state": {"method": "r²SCAN+rVV10", "program": "dft", "energy_above_hull_meV_per_atom": 8, "magnetic_order": "none"}, "notes_on_the_results": {"notes": ["Of the 3.89 that the ions add to the mean permittivity, 0.97 comes from the vibration at 90 cm⁻¹ (kinetic energy 47% Cl, 33% Te and 13% H), 0.69 from that at 186 cm⁻¹ (75% Cl and 16% Te) and 0.61 from that at 154 cm⁻¹ (74% Cl and 18% Te). The polar vibrations' mean frequency, weighted by what each adds and taken over inverse squares, is 126 cm⁻¹. That leaves out those under 69 cm⁻¹, which together add only 0.09.", "The lowest optical vibration's kinetic energy is 52% Cl and 38% Te, and the highest one's 90% H.", "The structure's symmetry forbids piezoelectricity."]}, "run_times": {"this_property": ["r²SCAN+rVV10 finite-difference Γ-point phonons with their ground state (32 atoms, 24 k-points): 4.0 min on 16 vCPUs (AMD EPYC).", "r²SCAN DFPT permittivity and Born charges with their ground state (32 atoms, 24 k-points, further k-points of its own for the field's response): 21 s on 16 vCPUs (AMD EPYC).", "Together these used 69 vCPU-minutes."]}}